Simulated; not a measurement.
{"formula": "Ru2Sn13", "space_group": "P-1", "property": "relaxed structure and formation energy", "method": {"name": "r²SCAN", "program": "dft", "known_error": "On alloys and other crystals with few anions or none in our tests, it missed measured formation enthalpies by 0.05 eV per atom and volumes by 1.5% on average. Its competing phases and elements may have used any of our builds. Put on one zero, their energies agreed within 0.13 meV per atom in nine of ten, but about one magnetic run in fifty ended in another state."}, "notes": ["DFT took every step of the relaxation. No distortion of lower symmetry was looked for, except any that an order of spins or orbitals brings, so the crystal may be unstable against one.", "The values with spin–orbit coupling rest on a further run, with no atom moved. All the others leave it out.", "The hull is built from a list of measured and predicted phases of these elements, in the same method. Most of those were relaxed by a learned potential and then loosely by DFT, which in a few left the potential's cell as it was.", "In our tests the cohesive energies of 22 transition metals missed by 0.4 eV per atom on average, and a compound carries its elements' errors in proportion.", "The states at the Fermi level are averaged over about 0.1 eV.", "A label such as Sn1 counts that element's sites, in the structure's order.", "The formation energy is relative to hcp Ru and grey Sn.", "Our list of phases has no other structure of this formula, so none was compared.", "r²SCAN puts grey tin, the reference for Sn, about 0.1 eV per atom too far below white tin, the metal (against the real difference in Mehl et al., arXiv:2010.07168). So a metal's formation energy can be about 0.1 eV too high for each Sn atom, as our fit to measured intermetallics also finds, with a wide scatter. That changes its energy above the hull only where elemental Sn is a competing phase."], "values": {"formation_energy_eV_per_atom": 0.092, "energy_above_hull_meV_per_atom": 166, "cohesive_energy_eV_per_atom": 3.57, "band_gap_eV": 0.0, "states_at_fermi_level_per_eV_per_atom": 0.39, "unenhanced_sommerfeld_coefficient_mJ_per_K2_per_mol_of_atoms": 0.92, "density_g_per_cm3": 7.56, "volume_Å3_per_atom": 25.57, "magnetic_order": "none", "formation_energy_with_spin_orbit_eV_per_atom": 0.096, "band_gap_with_spin_orbit_eV": 0.0, "states_at_fermi_level_with_spin_orbit_per_eV_per_atom": 0.39, "dimensions_of_bonding": 3, "is_polar": false, "nearest_neighbours_Å": {"Ru–Sn": 2.6, "Sn–Sn": 2.92}, "neighbours": {"Ru": "8 Sn at 2.60 to 2.87 Å", "Sn1": "2 Ru at 2.60 Å (180° apart) and 6 Sn (2 at 3.08, 2 at 3.10 and 2 at 3.53 Å)", "Sn2": "2 Ru at 2.78 and 2.81 Å and 9 Sn at 3.05 to 3.60 Å", "Sn3, Sn4 and Sn7": "1 Ru at 2.72 to 2.82 Å and 8 Sn at 2.92 to 3.79 Å", "Sn5": "7 Sn at 2.99 to 3.68 Å", "Sn6": "2 Ru at 2.80 and 2.87 Å and 7 Sn at 3.00 to 3.49 Å"}, "lowest_mixture_of_other_formulas": [{"formula": "Sn", "share_of_atoms": 0.556}, {"formula": "Ru3Sn7", "space_group": "Im-3m", "share_of_atoms": 0.444, "formation_energy_eV_per_atom": -0.166, "structure_is_from": "the Materials Project"}], "energy_above_that_mixture_meV_per_atom": 166}, "structure": {"cell": {"a": 6.983, "b": 7.346, "c": 8.044, "alpha": 74.4, "beta": 76.42, "gamma": 79.95}, "sites": [["Ru", "2i", 0.1858, 0.0718, 0.6732], ["Sn", "1a", 0, 0, 0], ["Sn", "2i", 0.0742, 0.17, 0.3478], ["Sn", "2i", 0.2117, 0.436, 0.6872], ["Sn", "2i", 0.1934, 0.7158, 0.2936], ["Sn", "2i", 0.2789, 0.4616, 0.0418], ["Sn", "2i", 0.4412, 0.8004, 0.516], ["Sn", "2i", 0.4512, 0.9006, 0.8839]], "relaxed_in": "r²SCAN", "before_relaxation": {"source": "a calculated one from the Alexandria database", "space_group": "P-1", "cell": {"a": 6.83, "b": 7.539, "c": 8.302, "alpha": 70.56, "beta": 75.79, "gamma": 75.73}, "sites": [["Ru", "2i", 0.1763, 0.0635, 0.6755], ["Sn", "1a", 0, 0, 0], ["Sn", "2i", 0.0768, 0.1651, 0.3466], ["Sn", "2i", 0.1793, 0.4145, 0.7123], ["Sn", "2i", 0.231, 0.7037, 0.3144], ["Sn", "2i", 0.2636, 0.4996, 0.0296], ["Sn", "2i", 0.4687, 0.7866, 0.5431], ["Sn", "2i", 0.4793, 0.9081, 0.8749]]}}, "notes_on_the_results": {"notes": ["No lower state came from starting with parallel or opposed spins."]}, "run_times": {"relaxation_and_ground_state": ["The learned potential PET-MAD, first guess at the structure, which DFT may not use (15 atoms): 16 s on 4 vCPUs (AMD EPYC).", "r²SCAN single point, 21 runs: from 17 s (15 atoms, 100 k-points, light settings) to 2.2 min (15 atoms, 100 k-points, spin-polarised, light settings) on 4 vCPUs, summing to 27 min.", "r²SCAN single point, 2 runs: 13 s (30 atoms, 48 k-points, spin-polarised, light settings) and 16 s (15 atoms, 245 k-points) on 16 vCPUs (AMD EPYC 9R45).", "r²SCAN single point (15 atoms, 100 k-points, spin-polarised, light settings): 3 s on one H100 GPU.", "r²SCAN relaxation (15 atoms, 112 k-points, 8 steps): 34 s on 16 vCPUs (AMD EPYC).", "r²SCAN relaxation, 2 runs (15 atoms): 5 s (45 k-points, 12 steps) and 5 s (245 k-points, 6 steps) on one H100 GPU.", "r²SCAN relaxation (15 atoms, 112 k-points, 6 steps): 3.2 min on 4 vCPUs (Intel Xeon Platinum 8488C).", "r²SCAN single point with band energies (15 atoms, 144 k-points, bands at 322 k-points): 4 s on one H100 GPU.", "r²SCAN single point with density of states (15 atoms, 48 k-points, 384-point k-mesh for the density of states): 84 s on 4 vCPUs (Intel Xeon 6975P-C).", "r²SCAN+SOC single point with density of states (15 atoms, 48 k-points, 384-point k-mesh for the density of states): 57 s on 16 vCPUs (Intel Xeon 6975P-C).", "Together these used 2.6 vCPU-hours and 16 s of an H100."]}}